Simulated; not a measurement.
{"formula": "Ba2Pd4InSn", "space_group": "P-3m1", "property": "Bader charges", "method": {"name": "r²SCAN, with Bader's analysis of the density", "program": "our DFT code", "known_error": "In our tests on over 100 crystals, our DFT code's and VASP's mean charges of an element differed by 0.01 e in the median, and by about 0.3 e at most, in perchlorates, where our DFT code's match a calculation with all the electrons."}, "notes": ["A Bader charge is not an oxidation state: in a salt it's usually smaller, and in an alloy it also counts how the atoms share the space.", "Our own script averages the atoms' charges, and gives any maximum of the density on a bond between two like atoms of a non-metal or metalloid to those atoms.", "Electrons between the atoms, as in an electride, count as an atom's unless the density has a maximum there.", "The values leave out spin–orbit coupling."], "structure": {"cell": {"a": 4.655, "c": 11.088}, "sites": [["Ba", "2d", "1/3", "2/3", 0.2533], ["Pd", "2d", "1/3", "2/3", 0.5432], ["Pd", "2d", "1/3", "2/3", 0.9609], ["In", "1a", 0, 0, 0], ["Sn", "1b", 0, 0, 0.5]], "relaxed_in": "r²SCAN", "starting_structure": "a calculated one from the Open Quantum Materials Database"}, "values": {"mean_charges_e": {"Ba": 1.29, "Pd": -0.73, "In": 0.26, "Sn": 0.1}, "mean_basin_volumes_Å3": {"Ba": 29.2, "Pd": 24.5, "In": 24.7, "Sn": 26.8}}, "ground_state": {"method": "r²SCAN", "program": "our DFT code", "energy_above_hull_meV_per_atom": 20, "magnetic_order": "none"}, "run_times": {"this_property": ["Our DFT code, r²SCAN single point with Bader charges (8 atoms, 540 k-points): 24 s on 4 vCPUs (AMD EPYC)."]}}